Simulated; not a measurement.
{"formula": "Ca8Zn3CoSi8O28", "space_group": "P-4", "property": "magnetic ground state among collinear orders", "method": {"name": "r²SCAN+U (U = 2.3 eV on Co)", "program": "dft", "known_error": "On oxides and halides with a U in our tests, it told rightly whether a magnet has a net moment or is an antiferromagnet in 158 of 184, missed measured ordered moments by 0.3 μB on average, and gave an order to 10 of 11 that really have none. Its competing phases and elements may have used any of our builds. Put on one zero, their energies agreed within 0.13 meV per atom in nine of ten, but about one magnetic run in fifty ended in another state."}, "notes": ["The moments are spins alone, and a site's is that within a sphere whose radius is about 0.4 of its atom's shortest bond.", "A label such as O7 counts that element's sites, in the structure's order.", "In our tests on oxides, the gap in r²SCAN with a U missed measured ones by 0.5 eV on average, and was about as often too wide as too narrow."], "caution": "Some of these results are doubtful; see the notes after them.", "values": {"magnetic_order": "ferromagnetic", "kind_of_order_is_decided_in_this_method": false, "net_moment_μB_per_formula_unit": 3.0, "magnetisation_T": 0.057, "site_moments_μB": {"Co": 2.5, "O7": 0.04}}, "structure": {"cell": {"a": 11.052, "c": 4.994}, "sites": [["Ca", "4h", 0.0815, 0.2501, 0.4963], ["Ca", "4h", 0.2497, 0.5818, 0.5017], ["Zn", "1a", 0, 0, 0], ["Zn", "2g", 0, 0.5, -0.0006], ["Co", "1c", 0.5, 0.5, 0], ["Si", "4h", 0.1089, 0.7501, 0.0656], ["Si", "4h", 0.2494, 0.3908, 0.9316], ["O", "4h", 0.0519, 0.6336, 0.2196], ["O", "4h", 0.0506, 0.8659, 0.2197], ["O", "4h", 0.1085, 0.75, 0.7457], ["O", "4h", 0.1331, 0.4483, 0.7777], ["O", "4h", 0.2489, 0.2496, 0.8163], ["O", "4h", 0.2501, 0.3924, 0.2514], ["O", "4h", 0.3655, 0.4476, 0.7761]], "relaxed_in": "r²SCAN+U (U = 2.3 eV on Co)", "starting_structure": "a calculated one from the Materials Project"}, "ground_state": {"method": "r²SCAN+U", "program": "dft", "energy_above_hull_meV_per_atom": 9}, "notes_on_the_results": {"notes": ["The lowest orders that were compared lie within 1 meV per magnetic atom of each other, so in this method the crystal would order only below about 10 K, if at all, unless other pairs of spins couple more strongly.", "The magnetic order is undecided, since the lowest states are too close to rank with confidence. One of them has opposed spins and no net moment, and the values are for another.", "This is the lowest state found from seven collinear starts. With the full k-points, and relaxed only where that promised a gain, the best other state, in which the share of Co–Co pairs that are opposed is none at 4.99 Å and all at 11.05 Å, lies within 0.1 meV per Co of it.", "The electrons with a U may settle in several states, and this is the lowest that a search found in this cell."]}}